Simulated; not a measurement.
{"formula": "FeZrF6", "space_group": "P-1", "property": "magnetic ground state among collinear orders", "method": {"name": "r²SCAN+U (U = 2.5 eV on Fe)", "program": "dft", "known_error": "On oxides and halides with a U in our tests, it told rightly whether a magnet has a net moment or is an antiferromagnet in 158 of 184, missed measured ordered moments by 0.3 μB on average, and gave an order to 10 of 11 that really have none."}, "notes": ["The moments are spins alone, and a site's is that within a sphere whose radius is about 0.4 of its atom's shortest bond.", "In our tests on five chlorides and bromides, the gap in r²SCAN with a U was up to 1.5 eV too narrow. We have tested no fluoride, whose gap may be several eV too narrow.", "With a U, an order of the d orbitals can distort a crystal far more than it really does."], "caution": "Some of these results are doubtful; see the notes after them.", "values": {"magnetic_order": "antiferromagnetic", "kind_of_order_is_decided_in_this_method": true, "net_moment_μB_per_formula_unit": 0.0, "site_moments_μB": {"Fe": [3.48, -3.48]}, "list_of_orders": [{"order": "the ground state's order (spins opposed in none of the Fe–Fe pairs at 5.45 Å, all at 5.51 Å, none at 5.69 Å and half at 5.73 Å)", "energy_meV_per_magnetic_atom": -1.0}, {"order": "spins opposed in all of the Fe–Fe pairs at 5.45 Å, half at 5.51 Å, none at 5.69 Å and half at 5.73 Å", "energy_meV_per_magnetic_atom": -0.9}, {"order": "spins opposed in none of the Fe–Fe pairs at 5.45 Å, none at 5.51 Å, all at 5.69 Å and all at 5.73 Å", "energy_meV_per_magnetic_atom": -0.9}, {"order": "spins opposed in all of the Fe–Fe pairs at 5.45 Å, half at 5.51 Å, all at 5.69 Å and none at 5.73 Å", "energy_meV_per_magnetic_atom": -0.9}, {"order": "parallel spins", "energy_meV_per_magnetic_atom": 0}]}, "structure": {"cell": {"a": 5.451, "b": 5.504, "c": 5.688, "alpha": 90.54, "beta": 118.14, "gamma": 119.57}, "sites": [["Fe", "1a", 0, 0, 0], ["Zr", "1g", 0, 0.5, 0.5], ["F", "2i", 0.0838, 0.8358, 0.7475], ["F", "2i", 0.0942, 0.7474, 0.2575], ["F", "2i", 0.4906, 0.6542, 0.7452]], "relaxed_in": "r²SCAN+U (U = 2.5 eV on Fe)", "starting_structure": "a calculated one from the Materials Project"}, "ground_state": {"method": "r²SCAN+U", "program": "dft", "energy_above_hull_meV_per_atom": 20}, "notes_on_the_results": {"notes": ["By their coarse meshes of k-points, the list's energies can be several meV off.", "The crystal's relaxation began in space group R-3 with 8 atoms in the primitive cell, and didn't keep that symmetry.", "Spins are parallel out to 5.45 Å, and opposed in all of the Fe–Fe pairs at 5.51 Å and in none at 5.69 Å. The spins form alternating (010) layers, 4.5 Å apart.", "This is the lowest state found from nine collinear starts. The list's distances and energies, per Fe, are from rougher runs with fewer k-points, on the structure relaxed from parallel spins. With the full k-points, and relaxed only where that promised a gain, this state lies 1.0 meV per Fe below parallel spins. The list leaves out further states, from −0.3 up.", "The electrons with a U may settle in several states, and this is the lowest that a search found in this cell. The orbitals with a U have less symmetry than the starting structure, and the atoms were free to follow. A run that starts from free atoms' orbitals, with high parallel spins, ends instead in another insulating state. Before DFT's relaxation, which may have begun from a structure that a learned potential had relaxed, that lies 4 meV per atom above the lowest state that a search of the orbitals finds."]}}